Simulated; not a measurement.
{"formula": "MnPtTiO6", "space_group": "P-31c", "property": "electric field gradients and quadrupole couplings", "method": {"name": "r²SCAN+U (U = 1.7 eV on Mn and 1.4 eV on Ti)", "program": "dft", "known_error": "In our tests on 74 crystals, none a known magnet or with a U, 83 quadrupole couplings lay typically 10% from the measured ones, but small ones can be far off, and in four salts with nearly degenerate d orbitals Fe's Mössbauer splittings were mostly 1.6 to 3 times too large."}, "notes": ["The gradients are for atoms at rest. Vzz is the tensor's principal value of largest size. A coupling is the size of eQVzz/h, for the isotope's tabulated quadrupole moment Q (Stone, IAEA, INDC(NDS)-0833, 2021).", "Spin–orbit coupling is left out, which can move the gradients at and beside Pt. In our tests it moved some heavy elements' by next to nothing, and Bi's in Bi₂Se₃ by over half.", "The gradients are those of the magnetic state, whose order, uneven filling of the orbitals or slight distortion can give a site a gradient or an asymmetry that the structure's symmetry forbids. Where it makes a site's atoms differ, the largest is given. An NQR line leaves out the hyperfine field of that order, which would split it.", "The remaining notes are on the crystal's structure and ground state.", "In our tests on oxides, the gap in r²SCAN with a U missed measured ones by 0.5 eV on average, and was about as often too wide as too narrow.", "r²SCAN+U can choose the wrong magnetic order, or give one to a crystal that really has none."], "caution": "Some of these results are doubtful; see the notes after them.", "structure": {"cell": {"a": 4.892, "c": 8.624}, "sites": [["Mn", "2b", 0, 0, 0], ["Pt", "2c", "1/3", "2/3", 0.25], ["Ti", "2d", "2/3", "1/3", 0.25], ["O", "12i", 0.0103, 0.3318, 0.6227]], "relaxed_in": "r²SCAN+U (U = 1.7 eV on Mn and 1.4 eV on Ti)", "starting_structure": "a calculated one from the Alexandria database"}, "values": {"sites": {"Mn": {"Vzz_1e21_V_per_m2": -0.37, "asymmetry": 0.0, "Vzz_axis": "along c", "isotope": "55Mn", "quadrupole_coupling_size_MHz": 2.92, "highest_NQR_line_MHz": 0.877}, "Pt": {"Vzz_1e21_V_per_m2": null}, "Ti": {"Vzz_1e21_V_per_m2": -1.05, "asymmetry": 0.0, "isotope": "49Ti", "quadrupole_coupling_size_MHz": 6.26, "highest_NQR_line_MHz": 1.34}, "O": {"Vzz_1e21_V_per_m2": 12.6, "asymmetry": 0.89, "isotope": "17O", "quadrupole_coupling_size_MHz": 7.77, "highest_NQR_line_MHz": 2.09}}}, "ground_state": {"method": "r²SCAN+U", "program": "dft", "energy_above_hull_meV_per_atom": 102, "magnetic_order": "antiferromagnetic"}, "notes_on_the_results": {"notes": ["In 10²¹ V/m², Vzz comes out as −5.76 (asymmetry 0.00) at Pt. That isn't given as a value, since it's what is left of large parts that cancel, on which our codes have disagreed.", "By Löwdin's projections, Mn's d orbitals hold 4.93 electrons, and dxy + dx²−y² − (dxz + dyz)/2 − dz² is −0.04, with z along the axis of Vzz. These counts move charge from anions to cations, so they compare only between sites with like neighbours, and to about 0.03 electron. A positive imbalance makes Vzz more positive, but uneven p orbitals, which aren't counted, often outweigh it.", "Where the asymmetry is near 1, Vzz's sign and axis say little."]}, "run_times": {"this_property": ["r²SCAN+U single point with electric field gradients (18 atoms, 320 k-points, spin-polarised): 31 s on 16 vCPUs (Intel Xeon).", "r²SCAN+U single point (18 atoms, 320 k-points, spin-polarised): 33 s on 16 vCPUs (Intel Xeon).", "Together these used 17 vCPU-minutes."]}}